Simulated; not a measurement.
{"property": "capture of carriers at a defect's level", "host": "monoclinic HfO₂", "formula": "HfO2", "space_group": "P2_1/c", "defect": "Ba on a site of Hf next to a vacancy of O", "symbol": "Ba_Hf–v_O", "level": "(0/-1)", "lies_on": "site 2 of O's 2 kinds (3 Hf at a mean 2.08 Å in the crystal)", "series": ["Capture at the levels of Ba_Hf–v_O in monoclinic HfO₂", "Capture at the (0/-1) level of Ba_Hf in monoclinic HfO₂, alone and with a neighbouring defect", "Capture at the (0/-1) level of v_O in monoclinic HfO₂, alone and with a neighbouring defect"], "method": "Every value is calculated by DFT, and not measured, in our plane-wave PAW DFT code. Each is under its method's name: the screened hybrid HSE06; DD-r²SCAN, which is r²SCAN with a share of 1/ε∞ = 0.22 of unscreened exact exchange; the middle-range hybrid HISS; or plain r²SCAN, whose gap is too narrow. The cell has 144 sites, on r²SCAN's lattice, with one mean-value k-point and smooth cutoffs centred on 510 eV (HSE06 and HISS) and 540 eV (DD-r²SCAN and r²SCAN). Each charge's start came from a search of many sites, shapes and spins in r²SCAN and HSE06, on an earlier build. HSE06 relaxed those starts. To find two states that a downhill path joins, one charge's structure is then given the other charge and relaxed. Each method relaxed both states at those spins, and followed each along the line through the minima, with closed shells kept unpolarised. Lower electronic states were searched for at both minima's structures, and not at the other points. The points take a looser SCF tolerance than the default, which moved a test's energy by under 0.2 meV. Where the carrier leaves its orbital on the defect, the difference of the two curves is extended as a straight line. Levels have Kumagai and Oba's correction (Phys. Rev. B 89, 195205), and count from that method's own band edges. The ions beyond the cell are added, as a second vibration that a point charge displaces, to the relaxation energies, Huang–Rhys factors, light, barriers and cross-sections. Cross-sections follow Alkauskas, Yan and Van de Walle (Phys. Rev. B 90, 075202), on each method's anharmonic curves. All take HSE06's electron–phonon coupling with the bands within 26 meV of the edge, uncorrected for the cell's charge, and a point charge's Sommerfeld factor at HSE06's harmonic mean mass. That analysis is by our own code. There is no spin–orbit coupling, dispersion term, vibrational entropy or narrowing of the gap by vibrations.", "lab_check": {"result": "This kind missed most of the marks that were set before it was compared with measurements. Only its levels passed. The figures are HSE06's, mostly for Si, Ge and GaN, and no gate oxide or silicon nitride was checked.", "levels": "Passed in HSE06 and DD-r²SCAN, and missed in the other two. 55 of 57 were found, and missed by 0.13 eV on average (10% of the gap), and by up to 0.67. DD-r²SCAN's missed by 0.13, HISS's by 0.18 and r²SCAN's by 0.28. Differences within a host missed by 0.14 eV, which is 90% of their mean size, though those over 0.2 eV had the right sign in 93% of pairs. The only three in oxides (Ga₂O₃ and ZnO) were all about 0.4 eV too shallow (34 to 71% of their depth). HSE06's gaps of GaN and AlN are 8% too narrow, and the other hybrids' 5 to 16% too wide. Oxides' gaps may be further off.", "relaxation_energies": "Missed. 20 were too large by 0.17 eV on average (53% of the measured mean), as an offset and not a factor, and the other hybrids' were larger still. In GaN about 0.07 eV of that comes from how the measured ones are defined. Changes within a host were good to 28%, and those over 0.1 eV had the right sign in 96% of pairs. Ten phonon energies were 37% too low, largely as they leave out the ions beyond the cell.", "light": "Missed. All 16 energies were too low, by 0.45 eV on average (17%; DD-r²SCAN's missed by 12% and HISS's by 11%) and by up to 1.3 in ZnO, though changes over 0.2 eV within a host all had the right sign. Ten widths in GaN were within 11% on average, but their order was unreliable.", "cross_sections": "Missed badly. 30 of 44 got a value. The 16 that release under three times their relaxation energy were off by a median factor of 10, and by up to 10⁵. The other 14 were off by a median factor of about 6,000, and by up to 10¹⁰ or more, nearly all too low, as were all 7 at attractive centres.", "barriers": "Missed. The cross-sections' own had a value for only 11, which missed by 0.02 eV on average, or as much as their size. Of the 16 classical barriers on the curves, 8 were under 0.1 eV, and the rest were 0.12 to 2.3 eV. So a high barrier or a small cross-section here doesn't show that the real capture is slow."}, "known_error": "A random sample, of 69 levels of 25 defects, was repeated in HSE06 in a cell about twice as large, at one k-point. In gaps over 2 eV the levels moved by 0.3% of the gap on average, the relaxation energies by 1.5% of their mean and the barriers by 5% of theirs. In narrower gaps those were 1.3%, 7% and 27%, the last mostly in a few cases. Cross-sections typically moved under twofold, but at worst by over 10⁵ (in Ge). By the later, fuller set of those repeats, about one in nine distances between the minima, and one in seven Huang–Rhys factors, moved by 10% or more. Searching 26 crossings in all coordinates changed their barriers by about 20% of their mean, and lowered 5 by over 0.1 eV. In a small cell, VASP's HSE06 repeated 172 sums of the two relaxation energies to 0.3% of their mean in the wider gaps, and to 0.5% in the narrower. In one more it ended in another electronic state, and was 55% higher. A barrier that rests on an extended curve is rough. Searching 61 defects again, with three times the random moves, found a lower state at 7 of their 183 stable charges (4%).", "definitions": "Q is the mass-weighted distance along the straight line from the higher charge's minimum (x = 0) to the lower's (x = 1). A charge's relaxation energy is its energy at the other's structure above its own minimum. Its phonon energy is from the cell's curvature along Q about that minimum, and its Huang–Rhys factor counts the phonons in its relaxation. A barrier on the curves is the least classical energy at which the two states meet, with the carrier at its band's edge. Tunnelling or a crossing off the line can make a real activation energy far lower, and a repulsive centre's field adds to it. Marcus's is (released − λ)²/4λ, for the mean relaxation energy λ, where the two are within twofold. A capture is inverted if it releases more than the final charge's relaxation energy. Light's energies are vertical ones, between the level and that band's edge. They're given where they lie in the gap and both charges keep the carrier on the defect, and don't show that it glows. A width is at half height, for a Gaussian. It takes one vibration along the line for all those in the cell, and so is narrower than they would give wherever soft and stiff ones both take part. A cross-section is for direct capture by many phonons alone, into one final structure, and is the coefficient over √(3kT/m), with the density-of-states mass. It leaves out capture through excited or hydrogen-like states, other vibrations, Auger capture and light, so a real one can be far larger. The carrier is taken to be in its band, though many oxides trap holes by themselves. A host's atom between the sites, with an empty site beside it, has sometimes just swung aside by about 1 Å, with its bonds whole. A small v is a vacancy.", "notes_with_values_in_HSE06_unless_they_name_another_method": ["In this host HSE06 traps a hole with no defect, about 0.11 eV from its band's edge. So a defect binds one only by as much as its level is deeper than that."], "band_gap_eV": {"HSE06": 5.72, "DD-r²SCAN": 6.58, "HISS": 6.58, "r²SCAN": 4.59}, "level_above_valence_band_eV": {"HSE06": 4.69, "DD-r²SCAN": 5.13, "HISS": 5.34, "r²SCAN": 3.9}, "distance_between_the_minima_u½Å": {"HSE06": 4.15, "DD-r²SCAN": 4.23, "HISS": 4.21, "r²SCAN": 4.17}, "longest_move_of_an_atom_Å": {"HSE06": 0.39, "DD-r²SCAN": 0.4, "HISS": 0.4, "r²SCAN": 0.38}, "part_of_each_relaxation_energy_from_ions_beyond_the_cell_eV": 0.28, "states": [{"charge": 0, "net_spin_μB": 0, "structure_in_HSE06": "One Ba lies 0.61 Å from a 7-fold site of Hf, with 8 O at 2.34 to 3.28 Å. A 3-fold site of O is empty, 1.48 Å from the Ba.", "relaxation_energy_eV": {"HSE06": 1.3, "DD-r²SCAN": 1.36, "HISS": 1.4, "r²SCAN": 1.24}, "phonon_energy_meV": {"HSE06": 22, "DD-r²SCAN": 22, "HISS": 22, "r²SCAN": 21}, "Huang_Rhys_factor": {"HSE06": 50.0, "DD-r²SCAN": 52.0, "HISS": 53.0, "r²SCAN": 49.0}}, {"charge": -1, "net_spin_μB": 1, "structure_in_HSE06": "One Ba lies 0.50 Å from a 7-fold site of Hf, with 7 O at 2.36 to 3.04 Å. A 3-fold site of O is empty, 1.60 Å from the Ba.", "relaxation_is_a_rough_one_from_an_extended_curve_in": "HSE06 and r²SCAN", "relaxation_energy_eV": {"HSE06": 1.36, "DD-r²SCAN": 1.41, "HISS": 1.45, "r²SCAN": 1.24}, "phonon_energy_meV": {"HSE06": 25, "DD-r²SCAN": 25, "HISS": 26, "r²SCAN": 24}, "Huang_Rhys_factor": {"HSE06": 47.0, "DD-r²SCAN": 48.0, "HISS": 49.0, "r²SCAN": 44.0}}], "electron_capture": {"reaction": "Ba_Hf–v_O(0) + e⁻ → Ba_Hf–v_O(-1)", "centre": "neutral", "energy_released_eV": {"HSE06": 1.03, "DD-r²SCAN": 1.45, "HISS": 1.24, "r²SCAN": 0.68}, "barrier_rests_on_an_extended_curve_in": "HSE06", "barrier_on_the_curves_eV": {"HSE06": 0.02, "DD-r²SCAN": 0.0, "HISS": 0.01, "r²SCAN": 0.07}, "Marcus's_barrier_eV": {"HSE06": 0.02, "DD-r²SCAN": 0.0, "HISS": 0.01, "r²SCAN": 0.06}, "absorbed_light_that_frees_the_carrier_eV": {"HSE06": 2.33, "DD-r²SCAN": 2.81, "HISS": 2.64, "r²SCAN": 1.92}, "direct_multiphonon_cross_section_at_300_K_cm²": {"HSE06": 5e-15, "DD-r²SCAN": 1.3e-14, "HISS": 8.5e-15, "r²SCAN": 8.2e-16}, "its_range_among_the_hybrids_in_decades": 0.4, "in_HSE06": {"coupling_eV_per_u½Å": 0.017, "coupling_taken_at": "Ba_Hf–v_O(-1)", "Sommerfeld_factor_at_300_K": 1.0, "coefficient_at_300_K_cm³_per_s": 4.7e-08, "cross_section_cm²": {"150 K": 6.7e-15, "450 K": 4.1e-15}, "its_activation_energy_near_300_K_eV": -0.01}}, "hole_capture": {"reaction": "Ba_Hf–v_O(-1) + h⁺ → Ba_Hf–v_O(0)", "centre": "attractive", "energy_released_eV": {"HSE06": 4.69, "DD-r²SCAN": 5.13, "HISS": 5.34, "r²SCAN": 3.9}, "barrier_on_the_curves_eV": {"HSE06": "over 2.5", "DD-r²SCAN": "over 2.5", "HISS": "over 2.5"}, "Marcus's_barrier_eV": {"HSE06": 2.12, "DD-r²SCAN": "over 2.5", "HISS": "over 2.5", "r²SCAN": 1.43}, "emitted_light_eV": {"HSE06": 3.39, "DD-r²SCAN": 3.77, "HISS": 3.94, "r²SCAN": 2.67}, "its_width_at_0_K_eV": {"HSE06": 0.5, "DD-r²SCAN": 0.51, "HISS": 0.52, "r²SCAN": 0.49}, "absorbed_light_that_frees_the_carrier_eV": {"DD-r²SCAN": 6.54}, "doubts_on_the_cross_section": "In HSE06 the capture releases over three times its relaxation energy, where one vibration gives far too little, and other routes usually take over. An attractive centre often captures much faster through its hydrogen-like states.", "direct_multiphonon_cross_section_at_300_K_cm²": {"HSE06": "under 1e-24", "DD-r²SCAN": "under 1e-24", "HISS": "under 1e-24", "r²SCAN": "under 1e-24"}, "in_HSE06": {"coupling_eV_per_u½Å": 0.011, "coupling_taken_at": "Ba_Hf–v_O(-1)", "Sommerfeld_factor_at_300_K": 15.0}}, "agreement_between_methods": {"the_level_lies": {"in the gap's upper half": "HSE06, DD-r²SCAN, HISS and r²SCAN"}, "the_lower_barrier_on_the_curves_is": {"the electron's": "HSE06, DD-r²SCAN, HISS and r²SCAN"}, "the_electron's_capture_is": {"not inverted": "HSE06, HISS and r²SCAN", "inverted": "DD-r²SCAN"}, "the_hole's_capture_is": {"inverted": "HSE06, DD-r²SCAN, HISS and r²SCAN"}, "range_of_λ_among_the_hybrids_as_percent_of_its_mean": 7}, "atoms_in_HSE06": {"orbital_that_takes_the_carrier": "By Löwdin's projections at x = 0.5 and one k-point, which can make like atoms differ, it has 30% on Hf1 (mostly d), 26% on Hf2 (mostly d) and 17% on Ba1 (mostly d), and 3% on the half of the atoms that is furthest from the defect.", "bonds_and_near_distances_that_change_most_Å_from_0_to_-1": ["Hf2–Hf1 3.885 → 3.577", "Hf3–O1 2.430 → 2.162", "O11–Hf1 2.011 → 2.142", "O4–Ba1 2.910 → 3.038", "O10–Ba1 3.491 → 3.614", "O8–Ba1 3.412 → 3.511", "O7–Ba1 3.280 → 3.374", "Hf2–Ba1 3.228 → 3.253"], "shortest_distances_between_a_vacancy's_neighbours_Å": ["Hf–Ba 3.23 → 3.25 (3.31 in the perfect crystal)", "Hf–Ba 3.55 → 3.55 (3.91 in the perfect crystal)", "Hf–Hf 3.88 → 3.58 (3.41 in the perfect crystal)"], "columns": "atom | place at x = 0, in Å from the defect's middle | move to x = 1, in Å | moments at x = 0 and 1, in μB | Bader charges likewise", "nearest_atoms": ["Ba1 | -0.61 0.36 -0.19 | -0.11 0.05 -0.02 | 0.00 0.19 | 1.55 1.44", "O1 | 2.54 -0.80 0.96 | 0.36 -0.07 0.15 | 0.00 0.05 | -1.44 -1.46", "Hf1 | 1.92 -2.08 -0.63 | -0.03 0.13 0.12 | 0.00 0.30 | 2.72 2.43", "O2 | 0.06 2.53 -0.80 | 0.00 0.02 -0.01 | 0.00 0.00 | -1.34 -1.34", "O3 | -1.95 -0.94 -1.67 | -0.03 -0.02 -0.03 | 0.00 0.00 | -1.38 -1.38", "Hf2 | 1.42 0.39 2.32 | 0.02 -0.09 -0.10 | 0.00 0.24 | 2.70 2.54", "O4 | 0.94 -1.06 -2.19 | 0.01 -0.04 -0.04 | 0.00 0.01 | -1.40 -1.39", "O5 | -0.28 1.35 2.10 | 0.02 -0.01 -0.02 | 0.00 0.00 | -1.34 -1.35", "O6 | -2.32 -0.99 1.15 | -0.03 -0.02 0.01 | 0.00 0.00 | -1.39 -1.39", "O7 | 0.03 -2.81 -0.68 | 0.00 -0.03 -0.01 | 0.00 0.01 | -1.38 -1.39", "O8 | 0.21 -1.24 2.71 | 0.01 -0.03 0.02 | 0.00 0.01 | -1.38 -1.38", "O9 | -2.27 1.80 -1.81 | -0.03 0.03 -0.03 | 0.00 0.01 | -1.39 -1.39", "O10 | 2.35 1.83 0.92 | 0.06 -0.01 -0.02 | 0.00 0.02 | -1.42 -1.43", "Hf3 | 3.57 -2.34 2.53 | 0.03 0.01 0.01 | 0.00 0.01 | 2.76 2.76", "O11 | 2.88 -3.45 -1.74 | -0.02 0.03 0.02 | 0.00 0.02 | -1.39 -1.41"]}, "curves_in_HSE06": {"columns": "x | Q in u½Å | the cell's energy in eV above its own minimum, of Ba_Hf–v_O(0) | of Ba_Hf–v_O(-1). Brackets mark a point that the curve leaves out, as one charge's electrons are changing their state there or before it, and a dash one that wasn't obtained.", "points": ["-1.61 | -6.68 | 2.620 | –", "-1.20 | -4.96 | 1.410 | –", "-0.79 | -3.26 | 0.603 | –", "-0.38 | -1.56 | 0.138 | (1.288)", "0.00 | 0.00 | 0.000 | (1.017)", "0.25 | 1.04 | 0.061 | 0.630", "0.50 | 2.07 | 0.248 | 0.294", "0.75 | 3.11 | 0.564 | 0.076", "1.00 | 4.15 | 1.017 | 0.000", "1.34 | 5.56 | 1.868 | 0.153", "1.67 | 6.93 | 2.966 | 0.613", "2.00 | 8.30 | 4.357 | 1.411", "2.34 | 9.71 | 6.101 | 2.610"]}, "host_crystal": {"primitive_cell_Å": ["5.1136 0.0000 -0.0068", "0.0000 5.1816 0.0000", "-0.8647 0.0000 5.2237"], "supercell_matrix": [[-1, 2, -1], [1, 2, 1], [2, -1, -1]], "nearest_image_Å": 12.4, "means_over_directions_in_r²SCAN": {"optical_permittivity": 4.55, "static_permittivity": 17.6, "mean_longitudinal_optical_phonon_meV": 83}, "masses_of_one_band_and_valley_in_HSE06": {"electron": {"density_of_states": 1.6, "harmonic_mean": 1.3}, "hole": {"density_of_states": 3.1, "harmonic_mean": 2.7}}}, "run_times": ["HSE06 relaxation and search for lower electronic states in our DFT code, 3 runs (143 atoms): 30 to 45 s each on one H100.", "HSE06 in our DFT code: both charges' relaxations, the points of both curves, and the searches for lower electronic states (143 atoms): 247 s on one H100.", "HSE06 relaxation of the perfect supercell, and band edges in the primitive cell, in our DFT code (144 atoms): 19 s on one H200.", "HSE06 electron–phonon couplings with the band edges in our DFT code (143 atoms): 153 s on one H100.", "DD-r²SCAN in our DFT code: both charges' relaxations, the points of both curves, and the searches for lower electronic states (143 atoms): 263 s on one H100.", "DD-r²SCAN relaxation of the perfect supercell, and band edges in the primitive cell, in our DFT code (144 atoms): 17 s on one H200.", "HISS in our DFT code: both charges' relaxations, the points of both curves, and the searches for lower electronic states (143 atoms): 254 s on one H100.", "HISS relaxation of the perfect supercell, and band edges in the primitive cell, in our DFT code (144 atoms): 49 s on one H200.", "r²SCAN in our DFT code: both charges' relaxations, the points of both curves, and the searches for lower electronic states (143 atoms): 1,252 s on 32 vCPUs (AMD EPYC 9755).", "r²SCAN relaxation of the perfect supercell, and band edges in the primitive cell, in our DFT code (144 atoms): 20 s on 32 vCPUs (AMD EPYC)."]}